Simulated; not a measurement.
{"formula": "ScFe2RuC", "space_group": "P4/mmm", "property": "magnetic moments under pressure", "method": {"name": "r²SCAN, from cells of slightly less and more volume with the shape and atoms relaxed, at 0 K", "program": "dft", "known_error": "In our tests of r²SCAN on three strongly magnetic metals, the net moment's fall with pressure was within 12% of the measured one in two of them, but three times too small in YFe₂, and in 29 crystals whose d ln m/d ln V was 1 or more, another meta-GGA found no magnetic order in half, and typically differed by a factor of two in the rest."}, "notes": ["The remaining notes are on the crystal's structure and ground state.", "r²SCAN puts the magnetic metals Cr, Fe and Co too low in energy beside many of their compounds, so one that has been made can seem unstable, most of all where that element is among its competing phases.", "r²SCAN can give a metal moments that are too large, or that the real one lacks, and can choose the wrong order."], "values": {"log_moment_slope_with_log_volume": 1.45, "hydrostatic_bulk_modulus_GPa": 173}, "structure": {"cell": {"a": 3.914, "c": 4.056}, "sites": [["Sc", "1a", 0, 0, 0], ["Fe", "2e", 0, 0.5, 0.5], ["Ru", "1c", 0.5, 0.5, 0], ["C", "1d", 0.5, 0.5, 0.5]], "relaxed_in": "r²SCAN", "starting_structure": "a calculated one from the Alexandria database"}, "ground_state": {"method": "r²SCAN", "program": "dft", "energy_above_hull_meV_per_atom": 145, "magnetic_order": "antiferromagnetic"}, "notes_on_the_results": {"notes": ["With 2% less and more volume (steps of 0.02 in ln V), and the shape and atoms relaxed, in the same magnetic order, the pressure changes by +3.61 and −3.32 GPa, which is a bulk modulus of 173 GPa. Each 1% of volume changes a by 0.37% and c by 0.27%.", "The integral of the spin density's size, which is 0.97 μB per atom, changes by −2.97% when squeezed and by +2.83% when stretched, so d ln m/d ln V is 1.45."]}, "run_times": {"this_property": ["r²SCAN relaxation in a fixed cell, 5 runs (10 atoms, 726 k-points, spin-polarised, 1 step): 10 to 27 s each on 16 vCPUs, summing to 91 s."]}}